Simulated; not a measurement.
{"formula": "K2TiBr4Cl2", "space_group": "C2/m", "property": "relaxed structure and formation energy", "method": {"name": "r²SCAN+rVV10", "program": "dft"}, "notes": ["A learned potential took the relaxation's first steps, and DFT finished it. No distortion of lower symmetry was looked for, except any that an order of spins or orbitals brings, so the crystal may be unstable against one.", "The hull is built from a list of measured and predicted phases of these elements, in the same method. Most of those were relaxed by a learned potential and then loosely by DFT, which in a few left the potential's cell as it was.", "In our tests the cohesive energies of 22 transition metals missed by 0.4 eV per atom on average, and a compound carries its elements' errors in proportion.", "The formation energy is relative to bcc K, ω-Ti (lower in r²SCAN+rVV10 than its usual form), solid Br₂ and Cl₂ molecules.", "Our list of phases has no other structure of this formula, so none was compared.", "The gap of a halide in r²SCAN+rVV10 is typically 25 to 35% too narrow, by our tests."], "values": {"formation_energy_eV_per_atom": -1.828, "energy_above_hull_meV_per_atom": 1, "cohesive_energy_eV_per_atom": 3.53, "band_gap_eV": 1.73, "gap_is_direct": false, "least_direct_gap_eV": 1.76, "density_g_per_cm3": 3.35, "volume_Å3_per_atom": 28.42, "magnetic_order": "none", "dimensions_of_bonding": 3, "is_polar": false, "nearest_neighbours_Å": {"Ti–Cl": 2.32, "Ti–Br": 2.52, "K–Cl": 3.18}, "neighbours": {"K": "3 Cl (1 at 3.18 and 2 at 3.63 Å) and 8 Br at 3.43 to 3.65 Å [1 more Cl at 4.20 Å]", "Ti": "2 Cl at 2.32 Å and 4 Br at 2.52 Å [TiCl₂Br₄ octahedron]", "Br": "1 Ti at 2.52 Å and 4 K at 3.43 to 3.65 Å", "Cl": "1 Ti at 2.32 Å and 3 K (1 at 3.18 and 2 at 3.63 Å)"}, "lowest_mixture_of_other_formulas": [{"formula": "K2TiBr6", "space_group": "P2_1/c", "share_of_atoms": 0.667, "formation_energy_eV_per_atom": -1.669, "structure_is_from": "Alexandria"}, {"formula": "K2TiCl6", "space_group": "Fm-3m", "share_of_atoms": 0.333, "formation_energy_eV_per_atom": -2.151, "structure_is_from": "the Materials Project"}], "energy_above_that_mixture_meV_per_atom": 1}, "structure": {"cell": {"a": 12.115, "b": 7.251, "c": 7.378, "beta": 127.87}, "sites": [["K", "4i", 0.2482, 0, 0.7705], ["Ti", "2a", 0, 0, 0], ["Br", "8j", 0.0286, 0.2448, 0.2688], ["Cl", "4i", 0.2399, 0, 0.1926]], "relaxed_in": "r²SCAN+rVV10", "before_relaxation": {"source": "a calculated one from the Alexandria database", "space_group": "C2/m", "cell": {"a": 12.605, "b": 7.457, "c": 7.528, "beta": 126.42}, "sites": [["K", "4i", 0.2482, 0, 0.7613], ["Ti", "2a", 0, 0, 0], ["Br", "8j", 0.0302, 0.2404, 0.266], ["Cl", "4i", 0.2275, 0, 0.1718]]}}, "notes_on_the_results": {"notes": ["No moments survive from a start with parallel spins.", "The band gap is indirect, from Γ to the zone-boundary point k = (1, 0, 0). The least direct gap lies at Γ. Here k is in the reciprocal axes of the conventional cell."], "on_the_method": {"known_error": "On compounds with a large volume per atom in our tests, it missed measured formation enthalpies by 0.06 eV per atom and volumes by 1.7% on average. Its competing phases and elements may have used any of our builds. Put on one zero, their energies agreed within 0.13 meV per atom in nine of ten, but about one magnetic run in fifty ended in another state."}}, "run_times": {"relaxation_and_ground_state": ["The learned potential PET-MAD, first guess at the structure, which DFT may not use (9 atoms): 16 s on 4 vCPUs (Intel Xeon).", "r²SCAN+rVV10 single point, 2 runs (9 atoms): 10 s (144 k-points) and 15 s (36 k-points, spin-polarised) on 4 vCPUs.", "r²SCAN+rVV10 relaxation (9 atoms, 36 k-points, 6 steps): 4 s on 16 vCPUs (AMD EPYC).", "r²SCAN+rVV10 single point with band energies (9 atoms, 45 k-points, bands at 77 k-points): 6 s on 16 vCPUs (Intel Xeon).", "r²SCAN+rVV10 single point with band energies (9 atoms, 45 k-points, bands at 20 k-points): 9 s on 4 vCPUs (Intel Xeon).", "Together these used 6.0 vCPU-minutes."]}}